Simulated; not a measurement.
{"material": "amorphous Ge₂₆P₁₄Si₇Te₅₃", "family": "selector and phase-change alloys", "design": {"base": "Te", "second": "Ge", "second_percent": 26, "third": "Si", "third_percent": 7, "fourth": "P", "fourth_percent": 14}, "nominal_atomic_percent": {"Ge": 26.0, "P": 14.0, "Si": 7.0, "Te": 53.0}, "method": "One cell of this glass, which learned potentials quenched from the melt and DFT then relaxed. One cell's values scatter about the glass's. The melts were cooled under a load, which was chosen to bring six trial glasses near their measured densities. So fast a quench leaves more disorder than a real glass has, and the composition may really crystallise or unmix. VASP then calculated the cells in r²SCAN+rVV10 at one k-point, without spin. A cell counts as relaxed if no force is over 0.15 eV/Å. A learned potential proposes how the ions follow a strain or a field, and directions in which it slides are pinned. That can leave one cell's modulus a fifth too high. The moduli are Voigt's averages, an upper bound. Neighbours are counted within 0.4 Å of the sum of their covalent radii but not across four-membered rings, and their means are over the atoms. The mean bond length averages each kind of bond's median. The formation energy is from the elements' crystals and molecules, whose runs had their own cutoff and k-meshes, with no correction. The electrons' responses are plain r²SCAN's. The spectrum is of independent electrons on a finer mesh, with the empty bands raised by HSE06's shift. Tauc's line is fitted where α is 100,000 to 400,000 per cm. The index is at 1550 nm, from that spectrum alone. The index leaves out the defects' absorption, below the Tauc gap or under 0.25 eV in r²SCAN. A nearly gapless cell's index can be a fifth from the others'.", "check_against_measurements": {"summary": "Against measurements on chalcogenide films and glasses, this method's mean error, and its root-mean-square error in a change, were: density 3% low and 4% (32 cases, and 1 with no value); Young's modulus 14% low and 20% (32 cases); index 7% high and 11% (18 cases); dielectric constant κ 4% high and 24% (8 cases, and 2 with no value); Tauc gap 22% low and 29% (27 cases). Over amorphous materials of all sorts, they were 1% high and 2% for 50 bond lengths, and 1% high and 13% for 53 coordination numbers. Between like materials the Tauc gap did no better than predicting no change. There were too few cases to judge dielectric constant κ. No formation energy or thermal conductivity was compared.", "properties": {"density": {"bar": "met", "least_change_taken_as_resolved": "10%"}, "Young's modulus": {"bar": "missed, with an error in a change of 20%, against a bar of 13% and 44% for predicting no change", "least_change_taken_as_resolved": "22%"}, "refractive index": {"bar": "missed, with an error in a change of 11%, against a bar of 3.5% and 22% for predicting no change", "least_change_taken_as_resolved": "13%"}, "mean bond length": {"bar": "missed, with an error in a change of 2.7% among films, against a bar of 2% and 22% for predicting no change", "least_change_taken_as_resolved": "4%"}, "mean coordination number": {"bar": "missed, with an error in a change of 13% (15% among films), against a bar of 10% and 69% for predicting no change", "least_change_taken_as_resolved": "17%"}}, "failed": {"Tauc gap, between like materials": "an error in a change of 29%, against a bar of 9% and 24% for predicting no change"}}, "atoms_in_the_cell": {"Ge": 26, "P": 14, "Si": 7, "Te": 53}, "density_g_per_cm3": 4.95, "youngs_modulus_gpa": 26.72, "mean_coordination": 2.78, "mean_bond_length_angstrom": 2.554, "formation_energy_ev_per_atom": 0.058, "static_dielectric_constant": 21.059, "refractive_index": 4.126, "tauc_gap_ev": 0.645, "bulk_modulus_gpa": 18.906, "shear_modulus_gpa": 10.566, "electronic_dielectric_constant": 13.316, "hse06_gap_between_levels_at_gamma_ev": 0.811, "failures": [], "structure_from_the_learned_potential": {"cubic_cell_side_angstrom": 14.579, "positions_angstrom": {"Ge": [[6.436, 5.365, 14.46], [7.939, 14.208, 7.628], [3.881, 7.023, 2.214], [3.139, 11.702, 6.842], [0.287, 12.633, 9.368], [6.422, 12.24, 4.379], [8.678, 11.087, 11.332], [4.026, 12.692, 3.427], [8.45, 5.929, 3.102], [11.98, 9.484, 4.036], [13.559, 7.619, 3.672], [13.865, 2.447, 10.305], [9.103, 9.023, 1.909], [13.834, 9.443, 7.337], [5.407, 6.079, 7.799], [6.904, 10.079, 7.031], [1.304, 0.599, 1.568], [9.2, 2.625, 11.729], [2.834, 4.054, 14.512], [2.227, 8.679, 3.013], [11.806, 13.584, 7.419], [2.014, 5.564, 9.19], [4.0, 2.568, 7.61], [12.752, 9.775, 11.565], [3.029, 0.577, 8.728], [12.16, 13.811, 11.84]], "P": [[4.451, 13.348, 7.986], [10.928, 0.568, 0.587], [10.274, 2.43, 1.627], [9.261, 13.854, 14.504], [11.465, 5.368, 10.81], [9.924, 5.587, 14.355], [12.421, 0.94, 13.558], [10.757, 12.516, 3.077], [12.929, 4.118, 11.89], [5.869, 14.038, 6.413], [9.626, 4.388, 10.066], [10.762, 6.641, 12.534], [11.432, 2.792, 12.826], [8.425, 4.176, 13.536]], "Si": [[5.555, 12.632, 9.874], [12.175, 14.106, 2.29], [8.261, 2.732, 0.673], [11.355, 3.886, 0.255], [8.832, 13.049, 2.003], [12.754, 5.995, 8.879], [9.068, 7.838, 11.56]], "Te": [[2.827, 4.633, 2.48], [13.202, 11.278, 5.373], [0.091, 7.213, 9.927], [9.52, 8.966, 4.623], [11.786, 7.371, 7.055], [0.792, 1.76, 3.822], [11.186, 11.603, 12.855], [5.203, 1.74, 5.47], [9.481, 12.344, 6.805], [1.023, 7.918, 5.298], [12.31, 5.331, 3.717], [3.82, 14.572, 1.539], [7.505, 0.007, 3.424], [0.548, 10.669, 12.71], [0.535, 0.247, 7.99], [2.106, 4.25, 6.794], [4.348, 5.593, 5.438], [3.481, 0.872, 11.247], [7.553, 7.447, 7.416], [6.145, 7.404, 3.574], [7.407, 14.273, 10.16], [0.307, 13.302, 11.943], [11.135, 0.511, 9.774], [12.636, 1.196, 4.142], [13.107, 3.683, 8.024], [11.526, 10.538, 1.641], [7.942, 9.197, 13.249], [4.477, 9.781, 5.795], [3.829, 7.408, 9.374], [13.526, 4.389, 1.37], [9.973, 9.246, 9.753], [2.969, 10.895, 1.857], [6.113, 10.222, 9.665], [0.24, 8.071, 1.452], [7.68, 5.881, 10.882], [14.238, 13.122, 1.249], [2.111, 13.324, 5.122], [7.196, 0.745, 14.156], [8.673, 5.093, 5.663], [1.965, 10.713, 8.935], [2.051, 6.178, 13.186], [9.108, 1.941, 7.58], [4.03, 7.741, 14.269], [9.497, 2.5, 4.916], [1.021, 2.217, 14.058], [12.546, 11.511, 9.059], [6.732, 3.854, 2.293], [4.136, 12.766, 11.893], [1.815, 3.509, 10.788], [7.297, 11.089, 1.735], [5.041, 3.411, 13.314], [12.569, 7.86, 13.64], [5.697, 3.812, 9.113]]}}, "structure_relaxed_by_dft": {"cubic_cell_side_angstrom": 14.603, "positions_angstrom": {"Ge": [[6.331, 5.123, 14.441], [8.084, 14.062, 7.555], [4.092, 7.19, 1.958], [3.058, 11.766, 6.82], [0.169, 12.705, 9.364], [6.466, 12.316, 4.442], [8.535, 11.125, 11.608], [4.055, 12.769, 3.439], [8.554, 5.805, 3.131], [12.009, 9.337, 3.976], [13.735, 7.571, 3.644], [13.954, 2.547, 10.446], [8.932, 9.02, 1.898], [13.783, 9.311, 7.647], [5.199, 6.146, 7.744], [6.728, 10.152, 7.232], [1.322, 0.633, 1.402], [9.341, 2.46, 11.837], [2.948, 4.028, 14.256], [2.344, 8.713, 2.953], [11.859, 13.001, 6.781], [1.334, 5.769, 8.524], [4.014, 2.534, 7.501], [12.652, 9.81, 11.635], [2.957, 0.594, 8.622], [12.11, 13.969, 12.009]], "P": [[4.427, 13.369, 7.964], [11.027, 0.657, 0.739], [10.304, 2.466, 1.808], [9.417, 13.945, 0.088], [11.443, 5.367, 11.012], [9.833, 5.622, 14.533], [12.501, 1.057, 13.744], [10.926, 12.447, 3.111], [12.971, 4.188, 12.056], [5.933, 13.955, 6.451], [9.687, 4.288, 10.216], [10.687, 6.648, 12.704], [11.481, 2.866, 13.01], [8.434, 4.147, 13.682]], "Si": [[5.512, 12.683, 9.896], [12.311, 14.051, 2.295], [8.309, 2.709, 0.8], [11.328, 3.952, 0.406], [9.004, 13.094, 2.129], [12.679, 6.188, 9.157], [8.961, 7.772, 11.736]], "Te": [[3.004, 4.777, 2.139], [13.322, 11.136, 5.358], [14.424, 7.614, 10.227], [9.559, 8.885, 4.622], [11.668, 7.428, 7.238], [0.836, 1.872, 3.643], [11.099, 11.745, 12.968], [5.347, 1.58, 5.492], [9.361, 11.93, 6.764], [1.171, 8.06, 5.266], [12.606, 5.216, 3.908], [3.851, 0.065, 1.529], [7.929, 0.053, 3.741], [0.462, 10.692, 12.791], [0.43, 0.246, 7.892], [2.369, 4.116, 6.236], [4.62, 5.46, 5.279], [3.321, 0.988, 11.149], [7.378, 7.546, 7.467], [6.468, 7.664, 3.137], [7.532, 14.159, 10.129], [0.212, 13.323, 11.974], [11.148, 0.627, 9.961], [12.939, 0.844, 4.296], [12.97, 3.843, 8.286], [11.63, 10.523, 1.629], [7.766, 9.093, 13.411], [4.454, 9.931, 5.687], [3.36, 7.502, 8.912], [13.578, 4.272, 1.451], [9.845, 9.282, 10.001], [3.077, 10.972, 1.776], [5.882, 10.229, 9.814], [0.41, 7.914, 1.374], [7.701, 5.756, 10.918], [14.335, 13.114, 1.162], [2.067, 13.405, 5.072], [7.252, 0.686, 14.327], [8.547, 5.115, 5.744], [1.871, 10.775, 8.942], [2.773, 6.004, 12.566], [9.055, 1.87, 7.708], [3.571, 8.205, 14.208], [10.102, 2.815, 5.355], [0.979, 2.316, 13.938], [12.45, 11.556, 9.055], [6.715, 3.823, 2.362], [4.124, 12.965, 11.931], [1.834, 3.772, 10.398], [7.359, 11.279, 1.659], [5.169, 2.932, 13.408], [12.426, 7.991, 13.781], [5.556, 3.891, 9.088]]}}, "run_times": ["melt and quench on a learned NEP in LAMMPS, and an anneal on PET-MAD-S 1.6, 6 runs (100 atoms): 821 to 854 s each on 4 vCPUs (AMD EPYC).", "r²SCAN+rVV10 relaxation in VASP, 6 runs (100 atoms): 375 to 1,421 s each on 16 vCPUs (AMD EPYC, Intel Xeon).", "r²SCAN response to a field in VASP, 4 runs (100 atoms): 1,414 to 5,012 s each on 16 vCPUs (AMD EPYC, Intel Xeon).", "r²SCAN+rVV10 force constants in VASP, 4 runs (100 atoms): 513 to 748 s each on 16 vCPUs (AMD EPYC, Intel Xeon).", "r²SCAN+rVV10 elastic constants in VASP, 6 runs (100 atoms): 1,101 to 2,002 s each on 16 vCPUs (AMD EPYC, Intel Xeon).", "HSE06 levels in VASP, 4 runs (100 atoms): 143 to 168 s each on 16 vCPUs (AMD EPYC).", "r²SCAN optical spectrum in VASP, 4 runs (100 atoms): 485 to 757 s each on 16 vCPUs (AMD EPYC, Intel Xeon)."]}